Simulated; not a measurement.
{"formula": "NiVSe4", "space_group": "P2/m", "property": "one free layer's structure and bands, and the energy to peel it off the crystal", "method": {"name": "r²SCAN+rVV10", "program": "dft", "known_error": "Layers with moments or a Hubbard U are all but untested against measurement, and in our tests of r²SCAN+rVV10 on others its exfoliation energies lay within the wide scatter of measurements for three crystals and 35% under the one measurement for a fourth, and of gapless layers only graphene has been compared, whose work function it put 0.3 eV too low."}, "notes": ["The layer's values leave out spin–orbit coupling.", "The free layer keeps the order of spins that it has within the crystal, and no other was tried.", "r²SCAN can give a metal moments that the real one lacks, so the layer's may be false, and so may the bands that it has with them.", "The shortest contact between the crystal's layers is Se–Se.", "The layer was relaxed with about 14 Å of vacuum between its images, keeping its symmetry, and wasn't tested for distortions or unstable vibrations. Its cell is converged to about 0.3% by its stress, with any steps made between relaxations in fixed cells.", "The space group and the ground state are the bulk crystal's, as are the sizes of the errors in the later notes, though their warnings about the method hold for the layer too.", "The remaining notes are on the crystal's structure and ground state.", "Without a U, r²SCAN+rVV10 can turn an insulating sulfide or selenide with moments into a metal, as r²SCAN did GaV₄S₈ in our tests, though most such metals had no gap in HSE06 either.", "r²SCAN+rVV10 can give a metal moments that are too large, or that the real one lacks, and can choose the wrong order."], "caution": "Some of these results are doubtful; see the notes after them.", "values": {"exfoliation_energy_meV_per_Å2": 21.9, "exfoliation_energy_meV_per_atom": 75, "exfoliation_energy_from_a_better_stacking_meV_per_Å2": 23.5, "layer_band_gap_eV": 0.0, "layer_states_at_fermi_level_per_eV_per_atom": 0.28, "layer_work_function_eV": 5.46, "layer_magnetic_order": "ferromagnetic", "layer_net_moment_μB_per_formula_unit": 1.34, "layer_thickness_between_outermost_nuclei_Å": 2.93, "layer_strain_when_freed_percent": {"least": -0.8, "greatest": -0.4}, "layer_spacing_in_the_crystal_Å": 5.93, "shortest_contact_between_layers_Å": 3.62}, "structure": {"free_layer": {"layer_group_in_its_standard_setting": "p2/m11", "cell": {"a": 3.4, "b": 5.973, "gamma": 90.0}, "columns": ["element", "x", "y", "height_Å", "moment_within_its_sphere_μB"], "atoms": [["Ni", 0.0, 0.0, 0.0, 0.28], ["V", 0.5, 0.5, 0.0, 1.32], ["Se", 0.0, 0.3227, -1.466, -0.11], ["Se", 0.5, 0.8467, -1.397, -0.05], ["Se", 0.5, 0.1533, 1.397, -0.05], ["Se", 0.0, 0.6773, 1.466, -0.11]], "relaxed_in": "r²SCAN+rVV10"}, "bulk_crystal": {"cell": {"a": 6.02, "b": 3.413, "c": 6.209, "beta": 107.27}, "sites": [["Ni", "1a", 0, 0, 0], ["V", "1e", 0.5, 0.5, 0], ["Se", "2m", 0.2496, 0, 0.7547], ["Se", "2n", 0.2261, 0.5, 0.2333]], "relaxed_in": "r²SCAN+rVV10", "starting_structure": "a calculated one from the Alexandria database"}}, "ground_state": {"method": "r²SCAN+rVV10", "program": "dft", "energy_above_hull_meV_per_atom": 70, "magnetic_order": "ferromagnetic", "kind_of_order_is_decided_in_this_method": false}, "notes_on_the_results": {"notes": ["By an estimate from runs of rigid layers, the crystal would gain 1.5 meV/Å² by sliding its layers to another stacking.", "The remaining notes are on the crystal's structure and ground state.", "The magnetic order is undecided, since the lowest states are too close to rank with confidence."]}, "run_times": {"this_property": ["r²SCAN+rVV10 single point, 11 runs (6 atoms, spin-polarised): from 17 s (160 k-points, cell with vacuum) to 78 s (1,584 k-points) on 16 vCPUs (Intel Xeon), summing to 9.3 min.", "r²SCAN+rVV10 relaxation in a fixed cell, 4 runs (6 atoms, 144 k-points, spin-polarised, cell with vacuum, 4 steps): 17 to 24 s each on 16 vCPUs (Intel Xeon), summing to 80 s.", "r²SCAN+rVV10 single point with band energies (6 atoms, 160 k-points, bands at 211 k-points, spin-polarised, cell with vacuum): 39 s on 16 vCPUs (Intel Xeon).", "Together these used 3.0 vCPU-hours."]}}